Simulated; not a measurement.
{"material": "amorphous SiO₂/largely crystalline HfO₂ with an oxide layer of 75% Al and 25% Nb", "family": "dipole layers between amorphous silica and largely crystalline hafnia", "design": {"dopant": "Nb", "codopant": "Al", "share": 75}, "added_cations_1e14_per_cm2": {"Al": 5.44, "Nb": 1.81}, "method": "Learned potentials made this structure. NEP89 quenched the two films, and PET-MAD relaxed them, and then, with every mass set to 25 u, melted the middle of the stack at 5000 K, held it at 3200 K for 4.5 ps, cooled it to 1400 K in 9 ps and then to 100 K, and relaxed it. r²SCAN at 500 eV (PAW, Γ point, dipole correction) then relaxed it for up to 12 steps, towards 0.12 eV/Å. Atoms tagged 0 stayed where the potentials put them, and those tagged 2 moved as one body. The undoped stacks' and crystalline oxides' values were calculated beforehand in the DFT code, with the same PAW files. A threshold shift is the vacuum step of a blank, which is the same stack with a layer of HfO₂, less this stack's.", "check_against_measurements": "This method missed its check: for six elements, differences between mean shifts were 0.32 V off, where 0.25 was allowed and predicting no change gives 0.44. That supports a large change's direction, and not its size. The other quantities are unchecked. Measured with Al alone, in other stacks: +40 mV for each 10¹⁴/cm² (Suarez-Segovia et al., IEEE Electron Device Letters), and +0.12 V for 0.56 nm of its oxide (Zheng et al., IEEE Transactions on Electron Devices, 2022). No measured shift was compared for Nb.", "limits": "There is no silicon channel, gate metal or fixed charge, and the layer was put at the interface by hand. The potentials have no explicit long-range electrostatics. PET-MAD's energies favour large dipoles more than r²SCAN's do, so it probably exaggerates differences between layers. The slab's free faces can set its gap. The melt's height is fixed by an assumed volume for each oxide, which the added thickness mostly repeats.", "note": "This is one small glass. Its step scatters from glass to glass by 0.6 to 1.2 V, depending on the layer, so only the mean of many is a prediction. A state's shares are as the DFT code divides it among the atoms, and another division would give other shares.", "zero_of_the_shifts": "The blank only adds HfO₂ to HfO₂, which should shift nothing, yet its vacuum step lies 0.26 ± 0.05 V from that of the stack with no layer, for an unknown cause. So the zero of these shifts is unsure by about that much, and those from the blank were mostly more negative than the measured ones.", "threshold_shift_of_all_cells_V": {"mean": 0.291, "standard_error": 0.074, "cells": 128, "mean_from_the_stack_with_no_layer": 0.556}, "r2SCAN": {"vacuum_step_hafnia_less_silica_eV": -1.631, "slab_gap_eV": 3.147, "highest_filled_state_shares": {"O": 0.95, "Si": 0.03, "Hf": 0.0, "Al": 0.02, "Nb": 0.0}, "lowest_empty_state_shares": {"O": 0.3, "Si": 0.0, "Hf": 0.07, "Al": 0.01, "Nb": 0.62}, "threshold_shift_V": -0.159, "largest_force_left_eV_per_angstrom": 0.118, "dopants": {"Al": {"effective_coordination_number": 4.28, "oxygen_bond_angstrom": 1.805, "share_of_its_oxygens_on_Si": 0.52, "share_of_its_oxygens_on_Hf": 0.52}, "Nb": {"effective_coordination_number": 4.81, "oxygen_bond_angstrom": 1.944, "share_of_its_oxygens_on_Si": 0.33, "share_of_its_oxygens_on_Hf": 0.5}}, "Si_O_Si_bridges": 42, "oxygens_on_one_Si": 13, "O_O_bonds": 0}, "structure_from_the_learned_potentials": {"cell_angstrom": [10.5, 10.5, 29.0], "elements": "O O Si O Si O Si O O O O Si O Si O O Si O O O O O O Si O O O O Si O O O Si Si Si O O Si O O Si O Si O O Si Si O O Si O Si Si O Si Si O O O O O O O O O O O Si O O Si Si Hf O O Hf O Hf Hf O O O O O O Hf O Hf O O O O O Hf Hf O Hf Hf O O Hf Hf O O Hf Hf Hf O O Hf O Hf O O O O O O Hf Hf O O O Hf O Hf O O O O O O O O O O O O Hf O O O Hf Hf O O O O O O Al Nb O Al Nb O Al O O O Al O O Al Al O", "tags": "1110001100010010101011111100111101111010010011000101000010111001101101012222221122122222112122221221112112112121112222121212112111211111211211211111111111111111111111", "positions_angstrom": [[6.65, 5.468, 10.768], [3.105, 5.496, 9.973], [9.593, 6.728, 10.153], [10.055, 2.446, 9.116], [4.059, 4.326, 6.166], [10.076, 6.903, 7.958], [3.083, 6.456, 11.293], [8.238, 9.913, 12.846], [9.13, 8.247, 6.079], [6.52, 6.773, 7.921], [8.006, 0.011, 6.011], [4.462, 9.082, 10.73], [5.602, 4.932, 6.1], [1.937, 6.441, 5.858], [0.651, 7.408, 9.896], [5.473, 0.71, 6.749], [6.009, 5.895, 12.235], [7.048, 4.171, 8.153], [6.63, 7.296, 12.673], [9.766, 10.467, 7.864], [8.881, 0.53, 10.434], [5.565, 8.172, 9.973], [4.126, 10.482, 9.941], [3.058, 1.227, 9.67], [2.921, 2.855, 9.853], [9.675, 6.574, 11.788], [3.003, 5.303, 5.32], [2.064, 6.485, 7.483], [8.17, 0.75, 11.873], [5.372, 3.319, 16.136], [10.47, 3.536, 11.439], [4.39, 6.077, 12.139], [3.913, 1.186, 6.593], [0.309, 6.195, 12.893], [6.725, 4.168, 9.778], [5.075, 9.512, 12.166], [1.782, 6.132, 12.2], [9.46, 9.825, 6.374], [5.179, 3.702, 9.721], [7.665, 1.368, 8.206], [1.809, 9.397, 6.116], [8.253, 7.626, 9.729], [6.841, 5.403, 7.098], [6.835, 9.361, 8.125], [8.912, 1.894, 12.859], [9.538, 3.627, 10.163], [6.793, 7.977, 8.98], [0.389, 10.054, 5.59], [3.007, 0.001, 5.883], [5.396, 0.602, 12.866], [3.948, 2.685, 5.874], [3.684, 4.162, 9.26], [1.074, 7.456, 8.319], [0.328, 6.162, 5.553], [9.141, 1.09, 8.88], [9.542, 6.713, 6.431], [3.922, 1.277, 12.564], [3.537, 4.511, 7.647], [2.054, 9.986, 13.128], [4.443, 9.642, 16.646], [9.516, 5.163, 9.622], [3.166, 1.264, 8.038], [1.465, 8.93, 7.678], [7.932, 3.261, 10.401], [3.197, 8.052, 10.884], [2.218, 7.992, 5.354], [8.176, 1.542, 19.845], [8.603, 9.813, 14.451], [8.254, 5.712, 6.318], [1.95, 0.848, 10.858], [6.946, 0.243, 7.255], [2.336, 0.97, 12.443], [9.836, 8.821, 23.242], [2.832, 2.323, 21.674], [8.081, 4.727, 23.669], [8.084, 0.913, 22.154], [9.83, 2.326, 21.671], [4.583, 0.913, 22.157], [6.34, 6.909, 19.257], [5.082, 8.542, 19.209], [2.832, 7.571, 21.657], [1.084, 9.965, 23.674], [7.798, 7.583, 17.887], [8.087, 9.97, 23.675], [9.834, 5.044, 21.855], [6.334, 8.822, 23.246], [6.332, 10.298, 21.865], [1.085, 6.159, 22.137], [5.813, 1.124, 17.803], [1.129, 3.774, 16.445], [4.58, 9.969, 23.68], [10.439, 5.849, 17.506], [9.839, 7.572, 21.655], [2.834, 3.577, 23.255], [6.333, 3.58, 23.25], [8.082, 2.284, 23.626], [2.668, 2.46, 19.562], [9.832, 3.578, 23.253], [9.835, 10.298, 21.859], [5.574, 6.188, 17.534], [5.12, 1.09, 15.786], [9.942, 2.398, 19.235], [4.585, 2.282, 23.631], [1.196, 6.464, 19.872], [4.377, 10.262, 18.479], [1.084, 0.912, 22.153], [1.4, 1.804, 15.85], [1.518, 10.064, 16.229], [1.084, 7.523, 23.613], [9.763, 7.011, 19.032], [1.084, 4.721, 23.671], [1.889, 5.106, 17.753], [3.488, 3.964, 18.532], [7.872, 8.463, 14.918], [6.334, 5.045, 21.849], [8.086, 7.529, 23.608], [6.329, 2.324, 21.67], [2.836, 5.042, 21.857], [3.029, 7.528, 19.647], [8.084, 6.162, 22.135], [10.268, 8.847, 18.676], [4.585, 4.726, 23.671], [9.061, 3.566, 17.738], [2.833, 8.82, 23.245], [2.573, 7.135, 17.759], [1.062, 10.231, 18.224], [1.079, 2.278, 23.627], [4.517, 6.218, 20.055], [3.504, 5.297, 16.393], [5.893, 1.954, 14.04], [6.336, 7.574, 21.656], [2.628, 9.449, 19.263], [1.042, 3.682, 19.266], [10.132, 2.585, 14.963], [10.476, 4.832, 13.772], [0.061, 1.385, 17.576], [4.587, 7.528, 23.608], [6.196, 4.757, 13.349], [6.338, 2.227, 19.453], [2.834, 10.296, 21.861], [10.176, 9.947, 14.6], [4.529, 1.313, 20.03], [4.584, 6.16, 22.136], [4.065, 7.23, 16.304], [1.434, 1.991, 13.359], [5.613, 10.143, 14.28], [7.886, 3.494, 15.168], [6.122, 3.97, 18.778], [2.754, 1.206, 18.007], [8.133, 6.252, 20.02], [0.015, 3.1, 13.102], [9.502, 4.386, 16.146], [3.287, 1.596, 15.411], [7.388, 7.237, 16.183], [1.378, 8.967, 14.518], [6.579, 1.031, 11.79], [8.498, 1.992, 14.595], [5.786, 7.402, 15.294], [0.378, 7.466, 13.948], [0.979, 1.109, 19.971], [6.204, 8.452, 13.865], [7.967, 0.539, 15.308], [2.855, 7.892, 14.906], [4.922, 4.448, 17.447], [6.19, 3.63, 14.602], [8.397, 5.828, 15.886]]}, "structure_after_r2SCAN": {"cell_angstrom": [10.5, 10.5, 29.0], "elements": "O O Si O Si O Si O O O O Si O Si O O Si O O O O O O Si O O O O Si O O O Si Si Si O O Si O O Si O Si O O Si Si O O Si O Si Si O Si Si O O O O O O O O O O O Si O O Si Si Hf O O Hf O Hf Hf O O O O O O Hf O Hf O O O O O Hf Hf O Hf Hf O O Hf Hf O O Hf Hf Hf O O Hf O Hf O O O O O O Hf Hf O O O Hf O Hf O O O O O O O O O O O O Hf O O O Hf Hf O O O O O O Al Nb O Al Nb O Al O O O Al O O Al Al O", "tags": "1110001100010010101011111100111101111010010011000101000010111001101101012222221122122222112122221221112112112121112222121212112111211111211211211111111111111111111111", "positions_angstrom": [[6.616, 5.51, 10.626], [3.135, 5.494, 9.983], [9.586, 6.735, 10.109], [10.055, 2.446, 9.116], [4.059, 4.326, 6.166], [10.076, 6.903, 7.958], [3.093, 6.47, 11.286], [8.086, 9.934, 12.774], [9.13, 8.247, 6.079], [6.52, 6.773, 7.921], [8.006, 0.011, 6.011], [4.434, 9.069, 10.675], [5.602, 4.932, 6.1], [1.937, 6.441, 5.858], [0.652, 7.41, 9.891], [5.473, 0.71, 6.749], [6.056, 5.984, 12.101], [7.048, 4.171, 8.153], [6.766, 7.364, 12.431], [9.766, 10.467, 7.864], [8.91, 0.482, 10.396], [5.507, 8.145, 9.906], [4.081, 10.474, 9.926], [3.038, 1.237, 9.646], [2.906, 2.862, 9.845], [9.672, 6.558, 11.746], [3.003, 5.303, 5.32], [2.064, 6.485, 7.483], [8.129, 0.762, 11.772], [5.396, 3.347, 15.897], [10.471, 3.6, 11.388], [4.431, 6.176, 12.118], [3.913, 1.186, 6.593], [0.304, 6.214, 12.848], [6.709, 4.148, 9.749], [5.131, 9.507, 12.083], [1.793, 6.124, 12.194], [9.46, 9.825, 6.374], [5.175, 3.649, 9.709], [7.665, 1.368, 8.206], [1.809, 9.397, 6.116], [8.252, 7.65, 9.719], [6.841, 5.403, 7.098], [6.835, 9.361, 8.125], [8.885, 1.884, 12.746], [9.524, 3.651, 10.121], [6.793, 7.977, 8.98], [0.389, 10.054, 5.59], [3.007, 0.001, 5.883], [5.419, 0.678, 12.703], [3.948, 2.685, 5.874], [3.69, 4.156, 9.256], [1.074, 7.456, 8.319], [0.328, 6.162, 5.553], [9.141, 1.09, 8.88], [9.542, 6.713, 6.431], [3.937, 1.318, 12.384], [3.537, 4.511, 7.647], [2.116, 10.014, 12.991], [4.476, 9.66, 16.403], [9.492, 5.175, 9.569], [3.166, 1.264, 8.038], [1.465, 8.93, 7.678], [7.927, 3.274, 10.401], [3.158, 8.064, 10.864], [2.218, 7.992, 5.354], [8.275, 1.606, 19.534], [8.645, 9.845, 14.343], [8.254, 5.712, 6.318], [1.885, 0.865, 10.776], [6.946, 0.243, 7.255], [2.348, 0.994, 12.335], [9.956, 8.895, 22.906], [2.953, 2.397, 21.337], [8.202, 4.801, 23.333], [8.205, 0.987, 21.818], [9.951, 2.4, 21.334], [4.704, 0.987, 21.821], [6.47, 6.904, 18.941], [5.216, 8.552, 18.887], [2.953, 7.645, 21.321], [1.204, 10.039, 23.338], [7.921, 7.642, 17.626], [8.208, 10.044, 23.339], [9.955, 5.118, 21.518], [6.455, 8.896, 22.91], [6.453, 10.372, 21.529], [1.206, 6.233, 21.801], [5.93, 1.156, 17.528], [1.29, 3.804, 16.125], [4.701, 10.043, 23.344], [10.542, 5.91, 17.153], [9.96, 7.646, 21.318], [2.955, 3.651, 22.919], [6.454, 3.654, 22.914], [8.202, 2.358, 23.29], [2.783, 2.513, 19.23], [9.953, 3.652, 22.916], [9.956, 10.372, 21.522], [5.795, 6.278, 17.109], [5.16, 1.153, 15.567], [10.041, 2.455, 18.9], [4.706, 2.356, 23.294], [1.299, 6.498, 19.544], [4.514, 10.282, 18.23], [1.205, 0.986, 21.816], [1.46, 1.858, 15.595], [1.578, 9.989, 16.008], [1.204, 7.597, 23.277], [9.85, 7.061, 18.699], [1.205, 4.795, 23.334], [1.993, 5.149, 17.432], [3.603, 4.033, 18.233], [7.959, 8.486, 14.786], [6.454, 5.119, 21.513], [8.207, 7.603, 23.272], [6.45, 2.398, 21.334], [2.956, 5.116, 21.52], [3.132, 7.558, 19.309], [8.205, 6.236, 21.799], [10.38, 8.897, 18.433], [4.706, 4.8, 23.335], [9.182, 3.633, 17.467], [2.954, 8.894, 22.909], [2.638, 7.212, 17.434], [1.175, 10.262, 17.994], [1.2, 2.352, 23.291], [4.626, 6.249, 19.702], [3.634, 5.397, 16.126], [5.968, 2.022, 13.807], [6.456, 7.648, 21.32], [2.764, 9.493, 18.994], [1.156, 3.718, 18.926], [10.128, 2.604, 14.799], [10.457, 4.846, 13.735], [0.171, 1.397, 17.284], [4.708, 7.602, 23.272], [6.287, 4.839, 13.187], [6.456, 2.322, 19.12], [2.954, 10.37, 21.525], [10.222, 10.044, 14.298], [4.651, 1.394, 19.71], [4.705, 6.234, 21.799], [4.128, 7.37, 15.961], [1.454, 2.023, 13.25], [5.671, 10.248, 14.117], [7.906, 3.543, 14.996], [6.225, 4.093, 18.488], [2.868, 1.243, 17.698], [8.261, 6.267, 19.706], [0.006, 3.097, 13.013], [9.563, 4.496, 15.845], [3.331, 1.586, 15.131], [7.33, 7.245, 15.955], [1.4, 8.977, 14.352], [6.553, 1.054, 11.565], [8.488, 2.013, 14.485], [5.814, 7.529, 14.936], [0.337, 7.452, 13.93], [1.105, 1.161, 19.662], [6.311, 8.601, 13.53], [8.032, 0.559, 15.234], [2.913, 7.884, 14.539], [5.014, 4.558, 17.145], [6.237, 3.683, 14.391], [8.411, 5.881, 15.631]]}, "run_times": ["melt and quench of 2 cells with the learned potential PET-MAD, 64 runs (166 atoms): 2,433 to 7,485 s each on 4 vCPUs (AMD EPYC, Intel Xeon).", "r²SCAN relaxation, 128 runs (166 atoms): 93 to 1,123 s each on 16 vCPUs (AMD EPYC, Intel Xeon).", "HSE06 single point, 4 runs (166 atoms): 483 to 681 s each on 16 vCPUs (AMD EPYC)."]}